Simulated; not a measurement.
{"formula": "AgAlTe2", "space_group": "I-42d", "property": "a U for most anions' p and metals' d shells, and the gap", "method": {"name": "ACBN0, starting from the crystal as relaxed in r²SCAN+rVV10", "program": "Octopus 16.4; Quantum ESPRESSO 7.5", "run_in": "PBEsol+U by ACBN0", "as_run": ["Octopus calculated a U, less its J, for each shell below, from its own orbitals and occupations by ACBN0, self-consistently in PBEsol, without spin or spin–orbit coupling and with no atom moved."], "by_quantity": ["band gap: PBEsol with ACBN0's U's"], "in_general": "ACBN0 gives most anions' p shells and most metals' filled or filling d shells a U, from their Hartree–Fock energy, self-consistently in PBEsol without spin–orbit coupling. Its orbitals aren't orthogonalised, which can change gaps by 1 eV. A magnet starts from its ground state's order, and its orbitals' states aren't searched. On 67 crystals, four magnetic, our tests missed measured gaps by 0.5 eV on average, and by up to 2.4. Octopus calculates the U's and the bands, and Quantum ESPRESSO checks the gap with the same U's. Our own scripts read the gaps from them."}, "notes": ["Octopus calculated a U, less its J, for each shell below, from its own orbitals and occupations by ACBN0, self-consistently in PBEsol, without spin or spin–orbit coupling and with no atom moved.", "Hubbard U: Ag 4d 8.69 and Te 5p 2.62 eV. No other shell gets one. A state counts towards a U by its share on that shell, so the U is smaller, often by half, where the shell's band mixes with another.", "The band edges were sought on the k-mesh, and at the ground state's own edges and nearest valleys."], "structure": {"cell": {"a": 6.344, "c": 12.019}, "sites": [["Ag", "4a", 0, 0, 0], ["Al", "4b", 0, 0, 0.5], ["Te", "8d", 0.2706, 0.25, 0.125]], "relaxed_in": "r²SCAN+rVV10", "starting_structure": "a measured one from the Crystallography Open Database"}, "values": {"band_gap_by_ACBN0_in_eV": 1.9, "mean_U_of_the_most_electronegative_anion's_p_shell_by_ACBN0_in_eV": 2.6}, "notes_on_the_results": {"notes": ["Band gap: those U's give 1.90 eV (Quantum ESPRESSO, which checks it, gives 1.91 eV). It is direct. In plain PBEsol, on the same structure, the gap is 1.11 eV."]}, "run_times": {"this_calculation": ["Octopus, PBEsol ACBN0 self-consistent DFT+U ground state with a second run without U (8 atoms, 32 k-points, 44×38×44 real-space grid): 20 min on 16 vCPUs (Intel Xeon)."]}}